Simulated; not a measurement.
{"material": "TiAl on CdTe(001)", "family": "semiconductors under one contact", "design": {"semiconductor": "CdTe", "face": "(001)", "contact": "TiAl"}, "name": "TiAl on CdTe(001)", "semiconductor": "CdTe", "semiconductor_face": "(001)", "contact": "TiAl", "contact_structure": "L1₀", "contact_space_group": "P4/mmm", "spin": "none, so any magnetic order is left out", "terminating_element": null, "segregated_element": null, "method": "Periodic cells of alternating semiconductor and contact, each with two interfaces and its own orientation of the contact, which takes the strain. The learned potential PET-MAD chose each cell's endings and arrangement. Our DFT code then relaxed all but the semiconductor's middle in r²SCAN (PAW, 480 eV). A barrier joins r²SCAN's Fermi level to the bulk's HSE06 band edges through the electrostatic potential in that middle, with spin–orbit coupling in the valence edge. It and the interface energy are means of the cell's two interfaces. The interface energy is against the bulk semiconductor and the strained contact, whose strain energy is the learned potential's, at the chemical potentials given, which are in the middle of any range that is left free, and against the pure element for any added atoms. That with no reservoir has each cell at the potentials that favour it least, of those that the two crystals allow. A relaxation has settled once its forces are under 0.12 eV/Å and the next step promises under 0.03 eV, or once they are under 0.35 eV/Å and two steps have gained under 0.03 eV.", "check_against_measurements": {"summary": "The calculated electron barriers were compared with 84 published values, for cleanly laid metals and a few silicides on 16 semiconductors, and their difference between two semiconductors under one contact was 0.42 eV off (root mean square), or 0.38 eV without two partly finished cases. Diamond, SiC, GaN and ZnO were then set aside, as their barriers had been 0.6 to 1.2 eV off in separate checks of changing the contact, and on the other eleven it was 0.30 eV off, against 0.58 eV for predicting none, with barriers that were 0.16 eV too low on average, and nearly 0.4 eV on ZnS, ZnTe and CdTe. The difference between two contacts on one III–V crystal was worse than predicting none, and so was that between two nitrides or other such compounds on Si or Ge. On Ge, counting a later comparison, six of the seven contacts that were calculated under 0.35 eV measure 0.49 to 0.60. The ordered alloys, InAs, GaSb, AlSb, AlP, BP, BAs, BeTe, CdSe, the polar faces of CdS, compound contacts on any of these but Si and Ge, hole barriers, interface energies and the effect of changing the face are unchecked.", "properties": {"electron barrier": {"bar": "missed, with an error in a change of 0.42 eV, against a bar of 0.40 and 1.50 for predicting no change, once two partly finished cases are counted", "least_change_taken_as_resolved": "0.45 eV"}}, "failed": {"a barrier's change between two contacts on one III–V crystal": "an error in a change of 0.22 eV, against a bar of 0.40 and 0.17 for predicting no change", "a barrier's change between two nitrides or other such compounds on Si or Ge": "an error in a change of 0.36 eV, against a bar of 0.40 and 0.26 for predicting no change"}}, "notes": ["every interface is clean and at 0 K; the search lets the outer 3 to 4 Å of each crystal mix, which for a reactive metal can take up most or all of the contact, as that may be only 11 Å thick", "the search is short and can miss the lowest arrangement, and the barriers have no image lowering or band bending", "the k-mesh is shifted to leave out the zone's centre, so states at a band's very edge aren't sampled; a negative barrier means that the Fermi level lies in the band, and its size is rough", "VASP supplied the band edges' small steps from the k-mesh to the true extrema, and the spin–orbit shift"], "caution": "Some of these results are doubtful; see the notes after them.", "electron_barrier_eV": 0.46, "hole_barrier_eV": 0.78, "hse06_band_gap_eV": 1.24, "interface_energy_J_per_m2": 0.5, "interface_energy_with_no_reservoir_J_per_m2": 1.16, "values_are": "means over the cells", "cells_without_a_result": 0, "barrier_standard_error_eV": 0.25, "barrier_standard_error_is": "from the difference between a cell's two interfaces", "chemical_potentials_against_the_elements_eV": {"Cd": -0.57, "Te": -0.57, "Ti": -0.45, "Al": -0.45}, "cells": [{"contact_face": "(100)", "contact_strains_percent": [4.4, 2.1], "area_angstrom2": 86.1, "formula": "Al35Cd26Te33Ti35", "electron_barrier_eV": 0.37, "hole_barrier_eV": 0.87, "interface_energy_J_per_m2": 0.59, "k_mesh": [4, 4, 1], "largest_force_eV_per_angstrom": 0.051, "relaxation_settled": true, "thickest_mixed_layer_angstrom": 0.0, "contact_atoms": 70, "contact_atoms_over_3.6_angstrom_from_the_semiconductors": 50, "structure_from_the_learned_potential": {"lattice_angstrom": [[9.278, 0.0, 0.0], [0.0, 9.278, 0.0], [-0.272, 4.394, 38.784]], "species": ["Al", "Al", "Al", "Al", "Al", "Ti", "Ti", "Ti", "Ti", "Ti", "Al", "Al", "Al", "Al", "Al", "Ti", "Ti", "Ti", "Ti", "Ti", "Te", "Te", "Te", "Te", "Cd", "Cd", "Cd", "Te", "Te", "Te", "Te", "Cd", "Cd", "Cd", "Cd", "Te", "Te", "Te", "Te", "Cd", "Cd", "Cd", "Cd", "Te", "Te", "Te", "Te", "Cd", "Cd", "Cd", "Cd", "Te", "Te", "Te", "Te", "Cd", "Cd", "Cd", "Cd", "Te", "Te", "Te", "Te", "Cd", "Cd", "Cd", "Cd", "Te", "Te", "Te", "Te", "Cd", "Cd", "Cd", "Te", "Te", "Te", "Te", "Te", "Ti", "Ti", "Ti", "Ti", "Ti", "Al", "Al", "Al", "Al", "Al", "Ti", "Ti", "Ti", "Ti", "Ti", "Al", "Al", "Al", "Al", "Al", "Ti", "Al", "Ti", "Al", "Ti", "Al", "Ti", "Al", "Ti", "Al", "Ti", "Al", "Ti", "Al", "Ti", "Al", "Ti", "Al", "Ti", "Al", "Ti", "Al", "Ti", "Al", "Ti", "Al", "Ti", "Al", "Ti", "Al"], "cartesian_positions_angstrom": [[4.568, 3.006, -15.493], [2.716, 6.702, -15.467], [0.877, 1.15, -15.465], [6.426, 8.582, -15.458], [8.264, 4.86, -15.449], [3.643, 0.198, -15.442], [7.369, 2.074, -15.438], [1.771, 3.938, -15.439], [5.496, 5.811, -15.431], [9.206, 7.641, -15.413], [8.298, 0.242, -13.58], [0.87, 5.784, -13.567], [6.388, 3.917, -13.56], [2.733, 2.081, -13.557], [4.56, 7.64, -13.555], [5.468, 1.209, -13.554], [3.668, 4.803, -13.528], [1.802, 8.556, -13.497], [9.216, 3.0, -13.494], [7.331, 6.739, -13.484], [0.885, 1.142, -11.633], [2.731, 6.633, -11.617], [8.262, 4.863, -11.615], [6.371, 8.69, -11.594], [4.576, 3.03, -11.214], [4.943, 8.989, -8.96], [9.167, 4.766, -8.702], [4.623, 2.35, -8.371], [0.042, 7.384, -8.221], [9.241, 2.131, -8.23], [4.695, 6.451, -8.15], [6.999, 2.332, -6.537], [7.026, 6.963, -6.564], [2.236, 2.321, -6.552], [2.354, 6.963, -6.584], [6.959, 4.639, -4.92], [6.959, 9.278, -4.92], [2.32, 4.639, -4.92], [2.32, 9.278, -4.92], [0.0, 0.0, -3.28], [0.0, 4.639, -3.28], [4.639, 0.0, -3.28], [4.639, 4.639, -3.28], [0.0, 2.32, -1.64], [0.0, 6.959, -1.64], [4.639, 2.32, -1.64], [4.639, 6.959, -1.64], [2.32, 6.959, 0.0], [2.32, 2.32, 0.0], [6.959, 6.959, 0.0], [6.959, 2.32, 0.0], [2.32, 9.278, 1.64], [2.32, 4.639, 1.64], [6.959, 9.278, 1.64], [6.959, 4.639, 1.64], [4.639, 4.639, 3.28], [4.639, 0.0, 3.28], [9.278, 4.639, 3.28], [9.278, 0.0, 3.28], [4.639, 6.959, 4.92], [4.639, 2.32, 4.92], [9.278, 6.959, 4.92], [9.278, 2.32, 4.92], [6.955, 2.37, 6.545], [6.951, 7.046, 6.529], [2.349, 2.144, 6.574], [2.353, 7.042, 6.557], [6.436, 0.06, 8.13], [6.783, 4.72, 8.157], [2.387, 9.21, 8.372], [2.744, 4.589, 8.273], [9.021, 9.271, 8.807], [0.091, 4.791, 8.809], [3.35, 4.626, 11.144], [4.348, 7.468, 11.702], [0.449, 5.562, 11.723], [2.398, 1.782, 11.746], [6.183, 3.644, 11.739], [8.086, 9.268, 11.802], [5.183, 5.524, 13.626], [1.538, 3.716, 13.645], [3.372, 9.248, 13.678], [7.07, 1.822, 13.693], [8.938, 7.398, 13.707], [6.153, 8.308, 13.758], [4.302, 2.731, 13.764], [0.582, 0.911, 13.775], [7.986, 4.606, 13.773], [2.452, 6.509, 13.775], [3.371, 4.613, 15.594], [8.94, 2.767, 15.603], [7.062, 6.46, 15.601], [5.222, 0.89, 15.61], [1.517, 8.335, 15.615], [0.585, 5.543, 15.638], [2.441, 1.836, 15.644], [4.299, 7.394, 15.644], [6.144, 3.682, 15.645], [8.007, 9.251, 15.652], [7.081, 1.83, 17.565], [4.296, 2.756, 17.545], [1.516, 3.691, 17.562], [8.006, 4.614, 17.544], [8.934, 7.396, 17.564], [6.152, 8.32, 17.55], [5.221, 5.538, 17.568], [2.443, 6.469, 17.545], [3.37, 9.253, 17.57], [0.586, 0.907, 17.547], [8.937, 2.761, 19.478], [6.154, 3.685, 19.48], [3.369, 4.612, 19.481], [0.586, 5.541, 19.476], [1.511, 8.326, 19.478], [8.008, 9.254, 19.478], [7.082, 6.468, 19.481], [4.297, 7.396, 19.484], [5.227, 0.904, 19.48], [2.44, 1.831, 19.478], [1.513, 3.683, 21.392], [8.013, 4.612, 21.413], [5.227, 5.543, 21.394], [2.437, 6.465, 21.407], [3.369, 9.252, 21.392], [0.582, 0.905, 21.412], [8.936, 7.4, 21.393], [6.158, 8.332, 21.413], [7.082, 1.834, 21.397], [4.299, 2.756, 21.405]]}, "structure_relaxed_in_r2scan": {"lattice_angstrom": [[9.278, 0.0, 0.0], [0.0, 9.278, 0.0], [-0.271, 4.397, 38.769]], "species": ["Al", "Al", "Al", "Al", "Al", "Ti", "Ti", "Ti", "Ti", "Ti", "Al", "Al", "Al", "Al", "Al", "Ti", "Ti", "Ti", "Ti", "Ti", "Te", "Te", "Te", "Te", "Cd", "Cd", "Cd", "Te", "Te", "Te", "Te", "Cd", "Cd", "Cd", "Cd", "Te", "Te", "Te", "Te", "Cd", "Cd", "Cd", "Cd", "Te", "Te", "Te", "Te", "Cd", "Cd", "Cd", "Cd", "Te", "Te", "Te", "Te", "Cd", "Cd", "Cd", "Cd", "Te", "Te", "Te", "Te", "Cd", "Cd", "Cd", "Cd", "Te", "Te", "Te", "Te", "Cd", "Cd", "Cd", "Te", "Te", "Te", "Te", "Te", "Ti", "Ti", "Ti", "Ti", "Ti", "Al", "Al", "Al", "Al", "Al", "Ti", "Ti", "Ti", "Ti", "Ti", "Al", "Al", "Al", "Al", "Al", "Ti", "Al", "Ti", "Al", "Ti", "Al", "Ti", "Al", "Ti", "Al", "Ti", "Al", "Ti", "Al", "Ti", "Al", "Ti", "Al", "Ti", "Al", "Ti", "Al", "Ti", "Al", "Ti", "Al", "Ti", "Al", "Ti", "Al"], "cartesian_positions_angstrom": [[4.564, 3.003, -15.494], [2.713, 6.691, -15.471], [0.879, 1.142, -15.476], [6.424, 8.583, -15.455], [8.26, 4.858, -15.456], [3.632, 0.178, -15.454], [7.389, 2.069, -15.455], [1.75, 3.933, -15.453], [5.503, 5.82, -15.444], [9.21, 7.635, -15.419], [8.287, 0.233, -13.589], [0.875, 5.779, -13.575], [6.408, 3.919, -13.575], [2.715, 2.068, -13.573], [4.561, 7.633, -13.565], [5.448, 1.226, -13.57], [3.678, 4.768, -13.553], [1.806, 8.539, -13.505], [9.216, 2.995, -13.516], [7.328, 6.743, -13.508], [0.891, 1.121, -11.659], [2.746, 6.592, -11.626], [8.248, 4.858, -11.632], [6.354, 8.712, -11.596], [4.588, 2.997, -11.276], [4.919, 9.035, -8.964], [9.164, 4.746, -8.738], [4.617, 2.404, -8.367], [0.043, 7.372, -8.221], [9.238, 2.109, -8.212], [4.694, 6.488, -8.146], [6.981, 2.331, -6.548], [7.027, 6.964, -6.57], [2.241, 2.317, -6.561], [2.346, 6.965, -6.587], [6.959, 4.639, -4.92], [6.959, 9.278, -4.92], [2.32, 4.639, -4.92], [2.32, 9.278, -4.92], [0.0, 0.0, -3.28], [0.0, 4.639, -3.28], [4.639, 0.0, -3.28], [4.639, 4.639, -3.28], [0.0, 2.32, -1.64], [0.0, 6.959, -1.64], [4.639, 2.32, -1.64], [4.639, 6.959, -1.64], [2.32, 6.959, 0.0], [2.32, 2.32, 0.0], [6.959, 6.959, 0.0], [6.959, 2.32, 0.0], [2.32, 9.278, 1.64], [2.32, 4.639, 1.64], [6.959, 9.278, 1.64], [6.959, 4.639, 1.64], [4.639, 4.639, 3.28], [4.639, 0.0, 3.28], [9.278, 4.639, 3.28], [9.278, 0.0, 3.28], [4.639, 6.959, 4.92], [4.639, 2.32, 4.92], [9.278, 6.959, 4.92], [9.278, 2.32, 4.92], [6.954, 2.359, 6.556], [6.95, 7.048, 6.54], [2.342, 2.165, 6.589], [2.346, 7.015, 6.572], [6.466, 0.057, 8.139], [6.754, 4.714, 8.151], [2.421, 9.209, 8.346], [2.726, 4.588, 8.293], [9.051, 9.276, 8.869], [0.067, 4.789, 8.827], [3.337, 4.645, 11.231], [4.369, 7.501, 11.723], [0.412, 5.584, 11.727], [2.391, 1.753, 11.761], [6.2, 3.618, 11.766], [8.081, 9.26, 11.827], [5.179, 5.522, 13.64], [1.538, 3.731, 13.657], [3.376, 9.246, 13.695], [7.077, 1.824, 13.721], [8.951, 7.389, 13.741], [6.154, 8.307, 13.765], [4.304, 2.727, 13.773], [0.592, 0.915, 13.767], [7.985, 4.607, 13.765], [2.45, 6.511, 13.792], [3.378, 4.61, 15.605], [8.942, 2.765, 15.615], [7.063, 6.455, 15.615], [5.221, 0.889, 15.623], [1.52, 8.35, 15.633], [0.586, 5.537, 15.64], [2.44, 1.841, 15.644], [4.302, 7.388, 15.648], [6.144, 3.688, 15.652], [8.011, 9.252, 15.659], [7.084, 1.827, 17.564], [4.293, 2.76, 17.551], [1.514, 3.688, 17.56], [8.005, 4.615, 17.551], [8.934, 7.398, 17.559], [6.154, 8.32, 17.558], [5.221, 5.541, 17.57], [2.446, 6.464, 17.546], [3.37, 9.25, 17.57], [0.587, 0.909, 17.558], [8.935, 2.762, 19.474], [6.153, 3.686, 19.476], [3.371, 4.612, 19.473], [0.586, 5.54, 19.47], [1.517, 8.319, 19.471], [8.006, 9.256, 19.474], [7.079, 6.47, 19.477], [4.298, 7.395, 19.482], [5.222, 0.905, 19.469], [2.441, 1.828, 19.474], [1.516, 3.677, 21.379], [8.012, 4.611, 21.397], [5.23, 5.541, 21.395], [2.435, 6.46, 21.392], [3.37, 9.25, 21.386], [0.583, 0.903, 21.391], [8.934, 7.402, 21.377], [6.158, 8.337, 21.399], [7.076, 1.835, 21.383], [4.298, 2.756, 21.384]]}}, {"contact_face": "(001)", "contact_strains_percent": [4.4, 4.4], "area_angstrom2": 43.0, "formula": "Al15Cd13Te18Ti20", "electron_barrier_eV": 0.55, "hole_barrier_eV": 0.69, "interface_energy_J_per_m2": 0.42, "rough_electron_barriers_at_the_semiconductors_upper_and_lower_faces_from_the_field_in_its_middle_eV": [1.06, 0.04], "k_mesh": [4, 4, 1], "largest_force_eV_per_angstrom": 0.082, "relaxation_settled": true, "thickest_mixed_layer_angstrom": 0.0, "contact_atoms": 35, "contact_atoms_over_3.6_angstrom_from_the_semiconductors": 25, "structure_from_the_learned_potential": {"lattice_angstrom": [[4.639, 4.639, 0.0], [-4.639, 4.639, 0.0], [1.253, -1.656, 38.841]], "species": ["Al", "Al", "Al", "Al", "Al", "Ti", "Ti", "Ti", "Ti", "Ti", "Te", "Te", "Te", "Cd", "Cd", "Te", "Te", "Cd", "Cd", "Te", "Te", "Cd", "Cd", "Te", "Te", "Cd", "Cd", "Te", "Te", "Cd", "Cd", "Te", "Te", "Cd", "Cd", "Te", "Te", "Cd", "Te", "Te", "Te", "Ti", "Ti", "Ti", "Ti", "Ti", "Al", "Al", "Al", "Al", "Al", "Ti", "Ti", "Ti", "Ti", "Ti", "Al", "Al", "Al", "Al", "Al", "Ti", "Ti", "Ti", "Ti", "Ti"], "cartesian_positions_angstrom": [[-3.149, 3.631, -15.496], [3.376, 4.484, -15.492], [-2.206, 6.368, -15.464], [-0.29, 2.661, -15.442], [0.532, 5.428, -15.439], [2.425, 6.385, -13.72], [-0.368, 7.339, -13.511], [0.605, 0.765, -13.496], [-1.258, 4.47, -13.491], [1.504, 3.602, -13.482], [3.216, 4.931, -11.635], [-3.06, 3.171, -11.613], [-2.137, 6.331, -11.584], [0.047, 3.731, -10.909], [-0.041, 9.16, -9.027], [0.02, 2.505, -8.238], [0.001, 6.587, -8.199], [-2.367, 2.335, -6.553], [2.388, 2.326, -6.536], [-2.32, 4.639, -4.92], [2.32, 4.639, -4.92], [4.639, 4.639, -3.28], [0.0, 4.639, -3.28], [0.0, 2.32, -1.64], [0.0, 6.959, -1.64], [2.32, 6.959, 0.0], [2.32, 2.32, 0.0], [-2.32, 4.639, 1.64], [2.32, 4.639, 1.64], [4.639, 4.639, 3.28], [0.0, 4.639, 3.28], [0.0, 2.32, 4.92], [0.0, 6.959, 4.92], [2.318, 6.9, 6.583], [2.31, 2.372, 6.588], [-2.014, 4.637, 8.127], [2.055, 4.641, 8.328], [0.046, 9.23, 8.85], [-0.019, 7.494, 11.682], [0.756, 1.424, 11.713], [-0.799, 4.311, 11.729], [-2.808, 3.826, 13.599], [-1.869, 6.54, 13.603], [0.87, 5.631, 13.656], [3.729, 4.724, 13.659], [-0.022, 2.86, 13.826], [2.71, 6.567, 15.558], [1.883, 3.796, 15.561], [-0.021, 7.499, 15.587], [0.937, 0.972, 15.614], [-0.974, 4.753, 15.616], [3.688, 4.718, 17.528], [-1.882, 6.579, 17.559], [-2.802, 3.778, 17.561], [0.908, 5.641, 17.537], [-0.021, 2.859, 17.51], [0.891, 1.007, 19.482], [-0.027, 7.505, 19.482], [-0.942, 4.711, 19.48], [2.772, 6.562, 19.479], [1.834, 3.792, 19.48], [3.688, 4.713, 21.46], [-1.881, 6.572, 21.418], [-2.804, 3.793, 21.407], [0.905, 5.633, 21.414], [-0.016, 2.854, 21.427]]}, "structure_relaxed_in_r2scan": {"lattice_angstrom": [[4.639, 4.639, 0.0], [-4.639, 4.639, 0.0], [1.249, -1.648, 38.776]], "species": ["Al", "Al", "Al", "Al", "Al", "Ti", "Ti", "Ti", "Ti", "Ti", "Te", "Te", "Te", "Cd", "Cd", "Te", "Te", "Cd", "Cd", "Te", "Te", "Cd", "Cd", "Te", "Te", "Cd", "Cd", "Te", "Te", "Cd", "Cd", "Te", "Te", "Cd", "Cd", "Te", "Te", "Cd", "Te", "Te", "Te", "Ti", "Ti", "Ti", "Ti", "Ti", "Al", "Al", "Al", "Al", "Al", "Ti", "Ti", "Ti", "Ti", "Ti", "Al", "Al", "Al", "Al", "Al", "Ti", "Ti", "Ti", "Ti", "Ti"], "cartesian_positions_angstrom": [[-3.143, 3.618, -15.48], [3.386, 4.497, -15.476], [-2.204, 6.361, -15.462], [-0.299, 2.64, -15.434], [0.555, 5.437, -15.423], [2.436, 6.39, -13.658], [-0.385, 7.341, -13.515], [0.622, 0.755, -13.49], [-1.269, 4.469, -13.541], [1.523, 3.582, -13.533], [3.214, 4.885, -11.625], [-3.079, 3.176, -11.607], [-2.109, 6.296, -11.588], [0.037, 3.65, -11.021], [-0.078, 9.196, -8.966], [0.014, 2.547, -8.264], [-0.003, 6.61, -8.205], [-2.379, 2.337, -6.554], [2.384, 2.325, -6.538], [-2.32, 4.639, -4.92], [2.32, 4.639, -4.92], [4.639, 4.639, -3.28], [0.0, 4.639, -3.28], [0.0, 2.32, -1.64], [0.0, 6.959, -1.64], [2.32, 6.959, 0.0], [2.32, 2.32, 0.0], [-2.32, 4.639, 1.64], [2.32, 4.639, 1.64], [4.639, 4.639, 3.28], [0.0, 4.639, 3.28], [0.0, 2.32, 4.92], [0.0, 6.959, 4.92], [2.315, 6.897, 6.569], [2.31, 2.365, 6.578], [-2.01, 4.625, 8.123], [2.047, 4.638, 8.325], [0.041, 9.244, 8.726], [-0.01, 7.501, 11.745], [0.722, 1.423, 11.756], [-0.755, 4.326, 11.775], [-2.825, 3.832, 13.677], [-1.843, 6.535, 13.672], [0.833, 5.63, 13.731], [3.773, 4.726, 13.726], [-0.02, 2.86, 13.865], [2.712, 6.574, 15.586], [1.888, 3.789, 15.588], [-0.015, 7.5, 15.625], [0.946, 0.974, 15.646], [-0.981, 4.747, 15.65], [3.688, 4.722, 17.535], [-1.877, 6.581, 17.566], [-2.806, 3.783, 17.573], [0.918, 5.636, 17.537], [-0.016, 2.862, 17.525], [0.896, 1.012, 19.466], [-0.027, 7.505, 19.474], [-0.936, 4.716, 19.463], [2.77, 6.558, 19.472], [1.84, 3.797, 19.469], [3.688, 4.72, 21.421], [-1.881, 6.577, 21.392], [-2.799, 3.794, 21.371], [0.905, 5.636, 21.39], [-0.012, 2.862, 21.388]]}}], "notes_on_the_results": {"notes": ["in cells 1 and 2 the two interfaces together are rich in the semiconductor's anions, as the search could choose among a face's endings and add atoms; a real contact with fewer to draw on could have another barrier", "at electron barriers under 0.12 eV the Fermi level is inside r²SCAN's own conduction band, whose electrons may hold the barrier up", "the search could add or remove atoms at the chemical potentials given, as if from a reservoir, and the interface energy includes what that gained; had the two crystals been their only source, with pure elements left over, the same cells would give 1.16 J/m², or less if those elements reacted in turn", "the calculated gap is 0.2 to 0.4 eV narrower than the measured one"]}, "run_times": ["structure search with the learned potential PET-MAD, 2 runs (66 to 129 atoms): 534 to 538 s each on 16 vCPUs (AMD EPYC, Intel Xeon).", "r²SCAN relaxation in our DFT code, 2 runs (66 to 129 atoms): 44 to 344 s each on 16 vCPUs (AMD EPYC, Intel Xeon).", "r²SCAN single point in our DFT code (129 atoms): 1,215 s on 16 vCPUs (AMD EPYC).", "r²SCAN single point in our DFT code (66 atoms): 61 s on 16 vCPUs (AMD EPYC)."]}